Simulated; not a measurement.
{"what": "Modifying a surface, as before an etch: N replaced by O, on bare VN(100)", "coverage": "6 exchanges in the cell, which is 9.0 per nm², or 3/4 for each (1×1) cell of the unreconstructed face", "series": "The coverage changes, through 1, 2, 4, 6 and 8 in the cell.", "method": "Plane-wave PAW DFT in our DFT code, with a smooth cutoff centred on 570 eV, a shifted 4×4 mesh, a dipole correction, and Gaussian smearing of 0.2 eV, extrapolated to zero. Slabs and gases were relaxed in r²SCAN+rVV10. RPBE and rev-vdW-DF2 are single points on the r²SCAN+rVV10 structures and lattice, and of those only rev-vdW-DF2 has dispersion. The cell keeps the untreated lattice, so a modified layer can be strained. Energies have no zero-point, thermal or spin–orbit terms, and none is a barrier. Each slab's energy had a search for lower electronic states, spin-polarised ones included. Each gas is the lowest of a few shapes, in each functional's own lowest spin, which needn't be the measured ground state.", "starting_surface": "V₃₂N₃₂, over 67.0 Å². The slab was cut from the bulk crystal, with 4 atomic layers. The lowest 2 are held at the bulk's places.", "search": "Basin hopping with short anneals, on the learned potentials PET-MAD-XS and PET-MAD-S (1.6), which have no spin, tried 6,956 structures, with the added atoms on the surface, in its bonds and beneath it. From the lowest, 200 more were tried on another learned potential. The lowest structures on like materials were also tried here, first on a learned potential. The structure shown was missed by this coverage's own search, and made for this case from another coverage's or a like surface's lowest. The surface's own atoms could move, but none was added or lost beyond the exchange, which fixes only the net composition. A structure didn't count if a molecule had come off, if two like added atoms had bonded, if one lay among the held atoms, or if it stood over 6 Å above the starting top. DFT calculated 24 of them and relaxed 17, with PET-MAD-S choosing the optimiser's steps. The lowest in this cell needn't be the real surface's form, nor one that it can reach.", "known_errors": "This surface's values haven't been checked against measurements. On elemental metals, r²SCAN+rVV10 overbound 14 measured adatoms by a mean 12% of their bonds (0.41 eV), and RPBE erred by 5%. Against nine measured enthalpies of reactions among main-group gases, the bare electronic energies were off by a mean 2% (0.16 eV) in r²SCAN+rVV10, 8% in RPBE, 5% in rev-vdW-DF2 and 2% in HSE06. Against four of tungsten's fluorides, which also lack spin–orbit coupling, r²SCAN+rVV10 overbound by a mean 7% (0.9 eV). Removal energies haven't been checked against measurements, and aren't etch rates. They can jump by several eV between coverages, with how well the hole heals. Of about 1,600 whose remaining atoms another calculation also reached, a fifth were over 10% lower with the rest in its lowest known form. RPBE's removal energies can be far below the others'. In one test each on Si, TiN and HfO₂, relaxing the slabs in RPBE at its own volume raised them by 1, 5 and 19% (up to 0.65 eV), which closed under a fifth of that difference. A second search, twice as hard and from another seed, ended over 0.05 eV a cell above or below the first in 3 of 78 plain overlayers, and in 33 of 76 rebuilt layers. Those 33 differed by a median 3% of the mean reaction energy (0.04 eV), and four by over 10%. On the same structures and one k-point, VASP differed from our DFT code by a mean 0.7% in both 173 reaction energies (0.01 eV) and 100 removal energies (0.03 eV). ", "doubts": ["Some of these results are doubtful; see the notes after them."], "lowest_structure_in_r²SCAN+rVV10": "The added atoms lie on the surface, and break none of its back bonds.", "reaction_energies_eV (negative is downhill)": [{"reaction": "N(surface) + H₂O(g) + 1/2 H₂(g) → O(surface) + NH₃(g)", "mean_from_the_starting_surface": {"r²SCAN+rVV10": -0.54}, "methods_on_its_sign": "they disagree", "mean_from_4_to_6_in_the_cell": {"r²SCAN+rVV10": -0.31}}, {"reaction": "N(surface) + 1/2 O₂(g) → O(surface) + 1/2 N₂(g)", "mean_from_the_starting_surface": {"r²SCAN+rVV10": -2.03}, "methods_on_its_sign": "they agree"}], "taking_off_an_atom": {"about": "The energy to take one atom of the surface into the gas, alone or with ligands from within 5 Å. PET-MAD-S ranked up to 12 unlike atoms that have enough within that reach, mostly with only their own and the nearest others, and DFT relaxed what the easiest of those left behind. That had no further search, so each value is an upper bound on its reaction's energy in this cell. A lone atom was taken from a modified site. Bonds and moves are net changes, since a like atom can drop into the hole. Only these products were tried.", "from_this_surface": [{"leaves_as": "V(g)", "its_unpaired_electrons_in_r²SCAN+rVV10": 5, "energy_eV": {"r²SCAN+rVV10": 5.33, "RPBE": 4.03, "rev-vdW-DF2": 4.95}, "methods_on_the_sign": "they agree", "bonds_cut": {"V–N": 1, "V–O": 4}, "atoms_tried": 4, "largest_move_of_the_rest_Å": 0.16, "doubts": ["Some of these results are doubtful; see the notes after them."], "notes_on_the_results": {"doubts": ["In r²SCAN+rVV10 the program warned of: unconfirmed state.", "In RPBE the program warned of: unconfirmed state.", "In rev-vdW-DF2 the program warned of: unconfirmed state."]}}, {"leaves_as": "VO₂(g)", "its_unpaired_electrons_in_r²SCAN+rVV10": 1, "energy_eV": {"r²SCAN+rVV10": 8.45, "RPBE": 4.61, "rev-vdW-DF2": 6.52}, "methods_on_the_sign": "they agree", "bonds_cut": {"V–N": 1, "V–O": 10}, "its_ligands": "It had 2 of its 2 ligands already.", "atoms_tried": 4, "largest_move_of_the_rest_Å": 0.17, "doubts": ["Some of these results are doubtful; see the notes after them."], "with_the_rest_in_its_lowest_known_form": {"about": "Another calculation reached a lower structure of the remaining atoms, by taking VO₂ off the surface with N replaced by O (6 in the cell), in another structure of that surface. Getting there from this one may take several hops, which weren't calculated, or only another order of the spins.", "energy_eV": {"r²SCAN+rVV10": 7.83, "RPBE": 2.3, "rev-vdW-DF2": 4.41}, "doubts": ["Some of these results are doubtful; see the notes after them."], "notes_on_the_results": {"doubts": ["It's magnetic in r²SCAN+rVV10 (37.4 μB over all atoms) but hardly or not at all in rev-vdW-DF2, so that may be r²SCAN's known excess of magnetism.", "In r²SCAN+rVV10 the program warned of: unconfirmed state.", "In rev-vdW-DF2 the program warned of: unconfirmed state."]}}, "notes_on_the_results": {"doubts": ["In r²SCAN+rVV10 the program warned of: unconfirmed state.", "In RPBE the program warned of: unconfirmed state.", "In rev-vdW-DF2 the program warned of: unconfirmed state."]}}, {"leaves_as": "NO(g)", "its_unpaired_electrons_in_r²SCAN+rVV10": 1, "energy_eV": {"r²SCAN+rVV10": 8.21, "RPBE": 5.23, "rev-vdW-DF2": 6.54}, "methods_on_the_sign": "they agree", "bonds_cut": {"V–N": 6, "V–O": 5}, "its_ligands": "It had none of its 1 ligand, and took 1 from other atoms.", "atoms_tried": 2, "largest_move_of_the_rest_Å": 0.25, "doubts": ["Some of these results are doubtful; see the notes after them."], "notes_on_the_results": {"doubts": ["It's magnetic in r²SCAN+rVV10 (43.2 μB over all atoms) but hardly or not at all in rev-vdW-DF2, so that may be r²SCAN's known excess of magnetism.", "In r²SCAN+rVV10 the program warned of: unconfirmed state.", "In RPBE the program warned of: unconfirmed state.", "In rev-vdW-DF2 the program warned of: unconfirmed state."]}}], "from_the_starting_surface": [{"leaves_as": "V(g)", "its_unpaired_electrons_in_r²SCAN+rVV10": 5, "energy_eV": {"r²SCAN+rVV10": 7.63, "RPBE": 6.79, "rev-vdW-DF2": 8.02}, "methods_on_the_sign": "they agree", "bonds_cut": {"V–N": 5}, "atoms_tried": 1, "largest_move_of_the_rest_Å": 0.19, "doubts": ["Some of these results are doubtful; see the notes after them."], "with_the_rest_in_its_lowest_known_form": {"about": "Another calculation reached a lower structure of the remaining atoms, by taking VBr₄ off the surface with added Br (4 in the cell). Getting there from this one may take several hops, which weren't calculated, or only another order of the spins.", "energy_eV": {"r²SCAN+rVV10": 7.47, "RPBE": 6.84, "rev-vdW-DF2": 8.05}, "doubts": ["Some of these results are doubtful; see the notes after them."], "notes_on_the_results": {"doubts": ["It's magnetic in r²SCAN+rVV10 (34.9 μB over all atoms) but hardly or not at all in rev-vdW-DF2, so that may be r²SCAN's known excess of magnetism.", "In r²SCAN+rVV10 the program warned of: unconfirmed state.", "In RPBE the program warned of: unconfirmed state.", "In rev-vdW-DF2 the program warned of: unconfirmed state."]}}, "notes_on_the_results": {"doubts": ["It's magnetic in r²SCAN+rVV10 (34.2 μB over all atoms) but hardly or not at all in rev-vdW-DF2, so that may be r²SCAN's known excess of magnetism.", "In r²SCAN+rVV10 the program warned of: unconfirmed state.", "In RPBE the program warned of: unconfirmed state.", "In rev-vdW-DF2 the program warned of: unconfirmed state."]}}]}, "the_modified_layer": {"about": "All in r²SCAN+rVV10, as means over each group. For the surface's own atoms, two numbers are the values before and after the modification. Bonds are judged by distance. A back bond joins two of the starting surface's atoms, other than H and terminal groups, and counts as broken once it's 25% longer or another atom has gone into it. ICOHP (more negative for a stronger covalent bond, and not a bond energy) and the bond order ICOBI come from our DFT code's own, still provisional projection, and compare only between bonds of the same elements. Bader's charges are left out where their basins are in doubt. Löwdin's depend on the projection, and show only trends.", "added_atoms": [{"atoms": "6 O, bonded to 5 V", "height_over_those_Å": 0.58, "Bader_charge_e": -1.4, "Löwdin_charge_e": -0.87, "O–V": {"length_Å": 2.109, "range_Å": [2.02, 2.28], "ICOHP_eV": -2.52, "ICOBI": 0.33}}], "lowest_and_highest_added_atom_over_the_starting_top_Å": [-0.0, 0.07], "mean_distance_to_the_nearest_like_added_atom_Å": {"O": 2.87}, "the_surface's_atoms": [{"atoms": "6 V, bonded to 1 O of the added atoms", "rise_Å": -0.09, "Bader_charge_e": [1.63, 1.63], "change_of_Löwdin_charge_e": 0.01, "size_of_the_Hirshfeld_moment_μB": [1.18, 1.34], "back_bonds_an_atom": {"before": 6.0, "kept": 5.0, "lost_in_the_exchange": 1.0}, "kept_back_bonds": {"to": "N", "length_Å": [2.067, 2.052], "ICOHP_eV": [-3.07, -3.21], "ICOBI": [0.413, 0.44]}}, {"atoms": "2 V, bonded to 2 O of the added atoms", "rise_Å": 0.04, "Bader_charge_e": [1.71, 1.6], "change_of_Löwdin_charge_e": -0.03, "size_of_the_Hirshfeld_moment_μB": [0.84, 1.46], "back_bonds_an_atom": {"before": 5.0, "kept": 3.0, "lost_in_the_exchange": 2.0}, "kept_back_bonds": {"to": "N", "length_Å": [2.02, 2.035], "ICOHP_eV": [-3.59, -3.39], "ICOBI": [0.588, 0.531]}}, {"atoms": "4 V, bonded to 3 O of the added atoms", "rise_Å": 0.11, "Bader_charge_e": [1.7, 1.61], "change_of_Löwdin_charge_e": 0.01, "size_of_the_Hirshfeld_moment_μB": [1.08, 1.71], "back_bonds_an_atom": {"before": 5.0, "kept": 2.0, "lost_in_the_exchange": 3.0}, "kept_back_bonds": {"to": "N", "length_Å": [2.001, 1.975], "ICOHP_eV": [-3.68, -3.9], "ICOBI": [0.604, 0.644]}}, {"atoms": "2 V, bonded to 4 O of the added atoms", "rise_Å": 0.02, "Bader_charge_e": [1.71, 1.55], "change_of_Löwdin_charge_e": -0.01, "size_of_the_Hirshfeld_moment_μB": [0.84, 1.95], "back_bonds_an_atom": {"before": 5.0, "kept": 1.0, "lost_in_the_exchange": 4.0}, "kept_back_bonds": {"to": "N", "length_Å": [1.948, 1.978], "ICOHP_eV": [-3.91, -3.59], "ICOBI": [0.664, 0.589]}}], "broken_back_bonds_in_the_cell": 0, "the_cell's_net_and_summed_absolute_moments_μB": {"before": [5.45, 36.8], "after": [3.83, 43.9]}}, "levels_eV": {"work_function_before_and_after": {"r²SCAN+rVV10": [3.64, 2.76], "RPBE": [3.5, 2.78], "rev-vdW-DF2": [4.04, 3.39]}, "its_change": {"r²SCAN+rVV10": -0.89, "RPBE": -0.72, "rev-vdW-DF2": -0.65}}, "other_structures": {"others_that_r²SCAN+rVV10_relaxed_to_within_0.01_to_0.2_eV_a_cell": 1, "some_with_other_sites_or_bonds (which needn't be the next lowest)": [{"r²SCAN+rVV10_energy_above_this_one_eV_a_cell": 1.59, "added_atoms": "4 O bonded to 5 V; 2 O bonded to 1 V. Broken bonds of the surface's own: 1."}]}, "structure": {"about": "Relaxed in r²SCAN+rVV10, in Cartesian Å, and without its 32 deepest atoms.", "cell": [[8.183, 0.0, 0.0], [0.0, 8.183, 0.0], [0.0, 0.0, 26.0]], "added": ["O 4.09 2.05 8.42", "O 4.09 6.14 8.42", "O 6.13 8.16 8.35", "O 2.05 4.07 8.35", "O 2.04 0.03 8.34", "O 6.14 4.12 8.34"], "others": ["N 0.01 6.13 8.47", "N 8.17 2.04 8.47", "V 6.20 2.05 8.26", "V 1.98 6.14 8.26", "V 1.92 2.06 8.24", "V 6.27 6.15 8.24", "V 8.18 8.17 8.18", "V 0.01 4.08 8.18", "V 4.10 4.09 8.16", "V 4.09 8.18 8.16", "N 6.13 2.05 6.29", "N 2.05 6.14 6.29", "V 8.18 2.05 6.25", "V 0.00 6.14 6.25", "N 2.05 2.05 6.24", "N 6.14 6.14 6.24", "N 0.00 0.00 6.21", "N 0.00 4.09 6.21", "N 4.09 4.09 6.18", "N 4.09 0.00 6.18", "V 4.09 2.05 6.14", "V 4.10 6.14 6.14", "V 6.13 8.17 6.09", "V 2.05 4.08 6.09", "V 6.13 4.10 6.09", "V 2.05 0.01 6.09"]}, "notes_on_the_results": {"doubts": ["In r²SCAN+rVV10 the program warned of: unconfirmed state.", "In RPBE the program warned of: unconfirmed state.", "In rev-vdW-DF2 the program warned of: unconfirmed state.", "Of the starting surface: It's magnetic in r²SCAN+rVV10 (36.8 μB over all atoms) but hardly or not at all in rev-vdW-DF2, so that may be r²SCAN's known excess of magnetism.", "Of the starting surface: In r²SCAN+rVV10 the program warned of: unconfirmed state.", "Of the starting surface: In RPBE the program warned of: unconfirmed state.", "Of the starting surface: In rev-vdW-DF2 the program warned of: unconfirmed state."]}, "run_times": ["r²SCAN+rVV10 relaxation of the starting surface in our DFT code, with other functionals' single points (64 atoms): 5,488 s on 16 vCPUs (AMD EPYC).", "r²SCAN+rVV10 relaxations of a gas in our DFT code, with other functionals' single points, 8 runs (1 to 4 atoms): 29 to 1,033 s each on 8 vCPUs (AMD EPYC, AMD EPYC 9755).", "relaxations with the treatment undone, on the learned potential PET-MAD-S (1.6): 210 s on 32 vCPUs (AMD EPYC 9755).", "r²SCAN+rVV10 relaxations of the surfaces that products leave behind, in our DFT code, with other functionals' single points, 2 runs (63 atoms): 2,286 to 26,265 s each on 32 vCPUs (AMD EPYC, Intel Xeon Platinum 8259CL).", "basin hopping on the learned potentials PET-MAD-XS and PET-MAD-S (1.6), 2 runs (64 atoms): 686 to 1,019 s each on 16 vCPUs (AMD EPYC, Intel Xeon).", "random changes to structures, with no calculation: 9 s on 4 vCPUs (AMD EPYC).", "relaxations with a learned potential, and not DFT, 3 runs (64 atoms): 1 to 21 s each on one shared H100.", "r²SCAN+rVV10 relaxations of a coverage's candidates in our DFT code, with other functionals' single points, 2 runs (64 atoms): 5,507 to 11,155 s each on 32 vCPUs (AMD EPYC)."]}